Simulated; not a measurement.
{"step": "SiH3SiH2SiH2* → SiH2SiH2* + SiH3*", "face": "CoSi₂(110)", "about": "Part of a network of reactions for the thermal atomic layer deposition of CoSi2 on itself. The slab was cut from the crystal at rev-vdW-DF2's lattice (a = 5.349 Å), and is 7.6 Å thick, with its lowest 60% of atoms held and Co and Si outermost. In rev-vdW-DF2 its surface energy is 16% above that of the lowest face that was tried, (111), at chemical potentials midway between those of the film's equilibria with its two neighbouring solids. In rev-vdW-DF2's tests of this slab with Cl, CO and an adatom, a finer k-mesh than the energies' moved an energy of adsorption by up to 0.03 eV (1.8%), a wider cell (where the site was the same) by 0.02 eV (1.3%), and more held layers by 0.03 eV (1.8%), where the percentages are of those energies' mean size.", "method": "Plane-wave PAW DFT in our DFT code. rev-vdW-DF2 made the structures and vibrations, from starts that learned potentials proposed, and r²SCAN+rVV10, optB88-vdW and RPBE are single points on those structures. optB88-vdW is close kin to rev-vdW-DF2, so their agreement shows little, and RPBE has no dispersion, so it binds large fragments too weakly. A star marks what is adsorbed. Each fragment is alone in its cell on a clean face, where a film that grows is crowded and rough. Energies are electronic, with no zero-point energy unless they say so. The slab is Co30Si60, with its lowest 54 atoms held, in a cell of 1.21 nm² by 25 Å, with a dipole correction. Its k-mesh is 2×2 shifted for structures and 3×3 shifted for energies, which are extrapolated from a Gaussian smearing of 0.2 eV. Each energy had a search for lower electronic states. rev-vdW-DF2's also tested for a magnet, and the other methods have spin only where it found one. Wavenumbers are with the slab held still, so by the reduced mass the stretch of a bond to one of its atoms is too low, by up to about half where that atom is much the lighter. Reactants and products are each at their lowest found, and apart, from runs that aren't among those timed here. Atoms count as bonded within 1.22 times the sum of their covalent radii plus 0.1 Å, and hollows of different stacking aren't told apart.", "search": "The learned potential PET-MAD began 18 scans and 40 guesses with the bonds half made, and refined the lowest, which it also tried at 24 other places. Another learned potential climbed from 32 copies of the lowest tops. A second search began from a low pose of SiH3SiH2SiH2* that DFT had relaxed. DFT tried 3 of the lowest paths, and a lower one may exist. Moves between sites and conformers are taken to be faster than the step. One calculator jumped between all these structures, which is the likely cause of any warning on its trajectory's energy.", "known_errors": ["Against 15 barriers of small molecules on Ru, Rh, Ir and NiAl, derived from measurements (three are those of functionals that match molecular beams, one of them RPBE), the mean absolute error was 0.41 eV (46% of the mean size) in rev-vdW-DF2, 0.50 (55%) in r²SCAN+rVV10, 0.35 (39%) in optB88-vdW and 0.16 (18%) in RPBE. On average rev-vdW-DF2 put the 7 from the gas 0.56 eV (77%) too low, the 5 splittings on the surface 0.29 eV (31%) too low and the 3 recombinations 0.28 eV (22%) too high. In rev-vdW-DF2, 29 differences between them of over 0.2 eV (0.87 on average) were 58% off, and 86% had the right sign. So rev-vdW-DF2 missed our pass mark (0.2 eV and 25%, with differences under 50% off and 85% right in sign). RPBE met it. Trends between faces are barely tested. No measured case had a halogen, a precursor or a large ligand, or was on Mo or a silicide.", "A random 162 steps were searched again on PET-MAD alone, about three times as hard and from another seed. In rev-vdW-DF2 its top was over 0.1 eV lower (about 14% of a typical barrier) in 24, and that much higher in 11. Only 10 of the lower ones were converged saddles that lead to the products, and those were at most 0.5 eV lower.", "As a test of the program alone, VASP made r²SCAN+rVV10 single points on the same structures for 1099 steps of smaller fragments without spin. Its barriers differed from our DFT code's by a mean 0.004 eV (0.6% of their mean size), and by at most 0.03."], "outcome": "On the lowest proposed path DFT found no saddle, and its start relaxed straight to the products. The top is no stationary point: DFT relaxed it with its reacting coordinates held where PET-MAD's path was highest, and with springs on any other bond within the adsorbate that was about to part.", "reaction_energy_eV": {"rev-vdW-DF2": -0.92, "r²SCAN+rVV10": -1.08, "optB88-vdW": -0.94, "RPBE": -0.95, "range": "0.16 eV, 16% of their mean size (0.16 eV without RPBE)", "signs": "agree"}, "in_rev-vdW-DF2": {"apart": {"SiH3SiH2SiH2*": "Si to 1 Co and 1 Si (×3); H to 1 Co (×3)", "SiH2SiH2*": "Si to 1 Co and 1 Si (×2); H to 1 Co (×2)", "SiH3*": "Si to 1 Co and 1 Si; H to 1 Co"}, "along_the_path": {"top": {"eV_against_the_top_on_the_structures_mesh": 0.0, "parting_Si4–Si7_Å": 2.3, "bonded": "Si to 1 Co and 2 Si; Si to 1 Co and 1 Si (×2); H to 1 Co"}, "after": {"eV_against_the_top_on_the_structures_mesh": -0.94, "parting_Si4–Si7_Å": 4.01, "bonded": "Si to 1 Co and 1 Si (×3); H to 1 Co"}}, "at_the_top": {"bonds_to_the_slab_Å": {"Si1–Co(s)": [2.26], "Si1–Si(s)": [2.36, 2.9], "Si4–Co(s)": [2.35], "Si4–Si(s)": [2.59], "Si7–Co(s)": [2.43], "Si7–Si(s)": [2.73], "H8–Co(s)": [1.54]}, "own_bonds_Å": {"Si1–H2": 1.5, "Si1–H3": 1.51, "Si1–Si4": 2.8, "Si4–H5": 1.5, "Si4–H6": 1.52, "Si4–Si7": 2.3, "Si7–H8": 1.77, "Si7–H9": 1.5, "Si7–H10": 1.51}, "bader_charge_e": 0.14, "bader_charges_e": {"Si1": 1.37, "Si4": 1.37, "Si7": 1.52}, "work_function_eV": {"clean": 5.09, "with_it": 4.93}, "d_band_centre_of_the_bonded_atoms_when_clean_eV": -1.17, "largest_move_of_a_slab_atom_Å": 0.27, "wavenumbers_cm-1": "21 106 121 136 159 220 261 321 344 370 378 420 450 485 528 564 624 640 673 873 908 921 926 1780 1979 2010 2063 2072 2122 2124", "structure_Å": "Si1 0.00 0.00 1.72; H2 0.37 -0.37 3.12; H3 -1.48 0.27 1.76; Si4 2.72 0.58 2.06; H5 2.23 1.15 3.37; H6 4.11 1.18 1.93; Si7 3.12 -1.67 2.27; H8 2.56 -3.20 1.59; H9 4.54 -1.92 2.67; H10 2.28 -2.13 3.43; Co(s) 1.38 0.88 0.16; Si(s) -0.46 2.23 -0.07; Si(s) 0.65 -1.51 0.03; Si(s) 3.07 -0.57 -0.23; Co(s) 2.63 -2.73 0.13"}}, "notes": ["Another path has a saddle in rev-vdW-DF2, at +0.70 eV from this top."], "doubts": ["Some of these results are doubtful; see the notes after them."], "notes_on_the_results": {"doubts": ["SiH3SiH2SiH2* is 0.46 eV higher in rev-vdW-DF2 in the lowest pose found with no bond past the usual limit."]}, "run_times": ["a search for a fragment's poses with the learned potential PET-MAD (100 atoms): 1,630 s on 16 vCPUs (Intel Xeon).", "a search for a step's saddles with the learned potential PET-MAD, 2 runs (100 atoms): 1,839 to 1,973 s each on 16 vCPUs (AMD EPYC, Intel Xeon).", "rev-vdW-DF2 search for a saddle and its ends in our DFT code, with the learned potential PET-MAD choosing the steps, 2 runs (100 atoms): 425 to 1,554 s each on 16 vCPUs (AMD EPYC, Intel Xeon).", "rev-vdW-DF2 relaxation of a slab in our DFT code (90 atoms): 25 s on 16 vCPUs (AMD EPYC).", "rev-vdW-DF2 single point on a slab in our DFT code, with a search for lower electronic states, 3 runs (90 to 100 atoms): 59 to 530 s each on 16 vCPUs (AMD EPYC, Intel Xeon).", "r²SCAN+rVV10 single point on a slab in our DFT code, with a search for lower electronic states, 2 runs (90 to 100 atoms): 132 to 254 s each on 16 vCPUs (AMD EPYC, Intel Xeon).", "optB88-vdW single point on a slab in our DFT code, with a search for lower electronic states, 2 runs (90 to 100 atoms): 101 to 154 s each on 16 vCPUs (Intel Xeon).", "RPBE single point on a slab in our DFT code, with a search for lower electronic states, 2 runs (90 to 100 atoms): 38 to 59 s each on 16 vCPUs (AMD EPYC, Intel Xeon).", "searches for saddles and their ends with a learned potential, and not DFT (100 atoms): 31 s on one shared H100.", "rev-vdW-DF2 force constants of an adsorbate by finite differences in our DFT code, 2 runs (100 atoms): 743 to 1,757 s each on 16 vCPUs (Intel Xeon)."]}